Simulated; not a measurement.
{"formula": "Na2AgCeBr8", "space_group": "P-1", "property": "orbital make-up of the electronic states", "method": {"name": "r²SCAN+rVV10, with Löwdin's projections of the states", "program": "our DFT code", "known_error": "In our tests on 61 crystals, our DFT code and VASP agreed within 0.05 eV on a centre and 1 point on a share nine times in ten, but another choice of orbitals often changes a share by 10 to 60% of itself, and typically moves a centre by 0.1 eV, or by 0.3 for an early metal's d and 0.7 for a metal's p."}, "notes": ["Our DFT code projects the states on free atoms' orbitals, made orthogonal by Löwdin's method, and our own script averages over energy, so counts and shares are approximate.", "A shell's centre is the mean energy of the middle 80% of its filled states, over all its element's atoms, and its marks are the means around their 10% and 90% points. Its count includes its share of the bonds, so a formally empty shell has one too.", "Energies are from the valence-band top, and states are counted down to −12 eV, or −17 for Ce 5d and Br 4p. A shell may have gaps between its marks, so its centre is a mean and needn't be a level. Weight in a distant band can pull a mark far out, and the centre too.", "The shares of the highest filled and the lowest empty state are means over any states that are degenerate with them. Those within 0.3 eV can differ, since a flatter band nearby can outweigh that state.", "The rest of the states lies in shells that aren't named, such as most elements' outer s, or in no orbital, as between the atoms. Most metals' empty p shells aren't projected on, so their neighbours' counts and shares take in part of that weight.", "The d shell of Ce is wide enough to take in part of the neighbours' states, so its weight in the filled states can be too high.", "These states are calculated without spin–orbit coupling, which would split Br 4p and Ce 4f.", "The remaining notes are on the crystal's structure and ground state.", "r²SCAN leaves the 4f electron of trivalent Ce at the Fermi level, which can make an insulator a metal. A partly filled 4f shell has several states in r²SCAN, and a calculation can end in one that is up to 0.1 eV per atom above the lowest.", "Without a U, the gap in r²SCAN+rVV10 of a compound with moments on an open d shell can be several times too narrow.", "r²SCAN+rVV10 can choose the wrong magnetic order, or give one to a crystal that really has none."], "caution": "The crystal's structure or ground state is in some doubt; see the notes after the results.", "values": {"filled_shells": {"Ag 4d": {"electrons_per_atom": 9.6, "centre_eV": -3.39, "lower_mark_eV": -4.3, "upper_mark_eV": -1.5}, "Ce 5d": {"electrons_per_atom": 2.0, "centre_eV": null, "lower_mark_eV": null, "upper_mark_eV": -1.8}, "Ce 4f": {"electrons_per_atom": 1.0, "centre_eV": -1.41, "lower_mark_eV": -2.0, "upper_mark_eV": -0.7}, "Br 4p": {"electrons_per_atom": 5.4, "centre_eV": -1.82, "lower_mark_eV": -3.2, "upper_mark_eV": -0.7}}, "shares_within_0.3_eV_of_the_valence_band_top_percent": {"Br 4p": 71, "Ag 4d": 21, "Ce 4f": 4, "Ce 5d": 1, "the rest": 2}, "shares_within_0.3_eV_of_the_conduction_band_bottom_percent": {"Ce 4f": 80, "Br 4p": 14, "Ag 4d": 5, "the rest": 1}, "shares_of_the_highest_filled_state_percent": {"Br 4p": 72, "Ag 4d": 21, "Ce 4f": 5, "the rest": 2}, "shares_of_the_lowest_empty_state_percent": {"Br 4p": 64, "Ag 4d": 27, "Ce 5d": 4, "Ce 4f": 2, "the rest": 4}}, "structure": {"cell": {"a": 6.654, "b": 7.976, "c": 8.204, "alpha": 87.16, "beta": 87.44, "gamma": 58.09}, "sites": [["Na", "2i", 0.5026, 0.4982, 0.2364], ["Ag", "1a", 0, 0, 0], ["Ce", "1b", 0, 0, 0.5], ["Br", "2i", 0.0205, 0.2583, 0.2714], ["Br", "2i", 0.0231, 0.2241, 0.7541], ["Br", "2i", 0.454, 0.7815, 0.9905], ["Br", "2i", 0.4878, 0.7574, 0.4892]], "relaxed_in": "r²SCAN+rVV10", "starting_structure": "a calculated one from the Alexandria database"}, "ground_state": {"method": "r²SCAN+rVV10", "program": "our DFT code", "energy_above_hull_meV_per_atom": 36, "magnetic_order": "antiferromagnetic", "kind_of_order_is_decided_in_this_method": false}, "notes_on_the_results": {"notes": ["Part of Ce 5d lies far down, among the s bands, which pull its lower mark down to −14.2 eV, and can pull its centre too, which comes out at −3.85 eV, so neither is given as a value.", "The remaining notes are on the crystal's structure and ground state.", "The crystal's relaxation moved far from the starting structure.", "The magnetic order is undecided, since the lowest states are too close to rank with confidence.", "The gap depends on the order: in r²SCAN+rVV10 and on the same k-points, another state, with a net moment of 1.0 μB per formula unit, has a gap that is 0.06 eV narrower.", "Its Ce comes out tetravalent, with no moment, which is doubtful in a compound without N, O, F or Cl: in our tests Ce was trivalent in all 30 such compounds that had a gap and a measured structure, though most of their formulas ask for that. So the real crystal, if it exists, may have moments on Ce, and then a narrower gap or none, whatever the method's usual error."]}, "run_times": {"this_property": ["Our DFT code, r²SCAN+rVV10 single point with density of states (24 atoms, 60 k-points, 252-point k-mesh for the density of states, spin-polarised): 4.8 min on 16 vCPUs (Intel Xeon)."]}}